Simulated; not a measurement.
{"formula": "V4GePN2", "space_group": "P-6m2", "property": "magnetic ground state among collinear orders", "method": {"name": "r²SCAN", "program": "dft", "known_error": "On metals of V to Ni other than oxides and halides in our tests, it told rightly whether a magnet has a net moment or is an antiferromagnet in 82 of 96, made strong magnets' net moments 14% too large on average, and gave moments to 13 of 22 that have no magnetic order. Its competing phases and elements may have used any of our builds. Put on one zero, their energies agreed within 0.13 meV per atom in nine of ten, but about one magnetic run in fifty ended in another state."}, "notes": ["The moments are spins alone, and a site's is that within a sphere whose radius is about 0.4 of its atom's shortest bond.", "A label such as V1 counts that element's sites, in the structure's order.", "Plain r²SCAN's moments in the antiferromagnetic metals that we tested were about right where the measured ones are large, but 1 to 2 μB too high where those are about 2 μB or less. Plain r²SCAN also gives moments, small or large, to many metals that have no magnetic order."], "caution": "Some of these results are doubtful; see the notes after them.", "values": {"magnetic_order": "antiferromagnetic", "kind_of_order_is_decided_in_this_method": true, "net_moment_μB_per_formula_unit": 0.0, "site_moments_μB": {"V1": [0.51, -0.51], "V2": [0.98, -0.98], "Ge": [0.05, -0.05]}, "list_of_orders": [{"order": "the ground state's order (spins opposed in all of the V1–V2 pairs at 2.71 Å, none of the V2–V2 pairs at 3.02 Å, all of the V1–V1 pairs at 3.35 Å, none of the V2–V2 pairs at 4.03 Å and all of the V1–V2 pairs at 4.06 Å)", "energy_meV_per_magnetic_atom": -4.0}, {"order": "spins opposed in all of the V1–V2 pairs at 2.71 Å, none of the V2–V2 pairs at 3.02 Å, none of the V1–V1 pairs at 3.35 Å, none of the V2–V2 pairs at 4.03 Å and all of the V1–V2 pairs at 4.06 Å", "energy_meV_per_magnetic_atom": 0}, {"order": "spins opposed in 2/3 of the V2–V2 pairs at 3.02 Å and none at 4.03 Å (0.7 μB on only half of the V)", "energy_meV_per_magnetic_atom": 9.5}]}, "structure": {"cell": {"a": 3.028, "c": 11.527}, "sites": [["V", "2g", 0, 0, 0.3567], ["V", "2h", "1/3", "2/3", 0.1751], ["Ge", "1a", 0, 0, 0], ["P", "1d", "1/3", "2/3", 0.5], ["N", "2i", "2/3", "1/3", 0.2596]], "relaxed_in": "r²SCAN", "starting_structure": "a calculated one from the Open Quantum Materials Database"}, "ground_state": {"method": "r²SCAN", "program": "dft", "energy_above_hull_meV_per_atom": 108}, "notes_on_the_results": {"notes": ["By their coarse meshes of k-points, the list's energies can be several meV off.", "Spins are opposed in all of the V1–V2 pairs at 2.73 Å and in none of the V1–V1 pairs at 3.03 Å. The pairs that N bridges at over 140° are V–N–V at 4.08 Å (177°), all opposed.", "This is the lowest state found from 17 collinear starts. The list's distances and energies, per V, are from rougher runs with fewer k-points, on the structure relaxed from parallel spins. With the two compared states relaxed and with the full k-points, this state lies 6.1 meV per V below the state that parallel spins led to. Some spins of a parallel start turned over by themselves, so there is no relaxed parallel state to compare with. The list leaves out further states, from +9.5 up."]}}